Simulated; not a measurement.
{"formula": "Ti6IrSn", "space_group": "Pm-3", "property": "a calculation that gave no result", "of": {"calculation": "magnetocrystalline anisotropy", "settings": {"functional": "r2SCAN", "self-consistent": false}}, "method": {"name": "magnetocrystalline anisotropy, for the crystal as relaxed in r²SCAN", "program": "dft"}, "caution": "The crystal's structure or ground state is in some doubt; see the notes after the results.", "structure": {"cell": {"a": 5.106}, "sites": [["Ti", "6f", 0.2367, 0, 0.5], ["Ir", "1a", 0, 0, 0], ["Sn", "1b", 0.5, 0.5, 0.5]], "relaxed_in": "r²SCAN", "starting_structure": "a calculated one from the Open Quantum Materials Database"}, "ground_state": {"method": "r²SCAN", "program": "dft", "energy_above_hull_meV_per_atom": 36, "magnetic_order": "antiferromagnetic", "kind_of_order_is_decided_in_this_method": false}, "notes_on_the_results": {"notes": ["The anisotropy is not settled, since the spins' response to spin–orbit coupling could not be solved.", "The remaining notes are on the crystal's structure and ground state.", "The magnetic order is undecided, since the lowest states are too close to rank with confidence. DFT often gives a metal weak moments that the real one lacks, so this one's may not be real."]}, "run_times": {"this_calculation": ["r²SCAN single point with force-theorem magnetic anisotropy, stopped by an error (16 atoms, 5×5×5 k-mesh, spin-polarised): 38 s on 16 vCPUs (AMD EPYC)."]}}